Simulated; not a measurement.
{"formula": "Zr2ZnAl", "space_group": "P4/mmm", "property": "optical response and colour of a metal", "method": {"name": "r²SCAN", "program": "dft", "known_error": "In our tests on 21 metals, its reflectance near 633 nm missed the measured one by 4 percentage points in the median, but by 19 to 28 in copper, TiN and AuAl₂, and in an earlier test by 38 in VN."}, "notes": ["The spectrum is that of independent particles, without local fields or spin–orbit coupling. The free electrons' damping isn't calculated, but taken as 0.1 eV. The transitions between bands are smeared by 0.1 eV, and their lifetimes, which would smooth peaks and dips, are left out.", "A reflectance is a flat surface's at normal incidence, and the colour is that of its mirror reflection in daylight. They and ε are means over polarisations. The film is free-standing and has that mean ε, and the sunlight is AM1.5G. The sphere is far smaller than the wavelength, and a value for a range is a mean over photon energy.", "The lowest plasmon is taken as the first energy at which ε₁ rises through zero with an ε₂ under 2, or under 5 if that zero is sharp. The strongest peak of energy loss can lie far higher. Over 8 eV ε₁ often grazes zero, so the plasmon can be many eV wide, and another zero could have counted. Its energy hasn't been tested against measurement."], "values": {"unscreened_plasma_energy_of_free_electrons_eV": 3.92, "least_unscreened_plasma_energy_over_polarisations_eV": 2.9, "polarisation_of_plasmon_and_onset": "across c", "lowest_plasmon_eV": 15.84, "interband_onset_eV": null, "reflectance_percent": {"450 nm": 48, "550 nm": 48, "633 nm": 51, "650 nm": 52}, "permittivity_at_633_nm": {"ε1": -0.47, "ε2": 16}, "interband_ε2": {"0.5 eV": 66, "0.75 eV": 55, "1 eV": 31, "1.25 eV": 22, "1.5 eV": 19, "2 eV": 16, "3 eV": 14, "5 eV": 8.5}, "plasmonic_quality_−ε1/ε2_at_633_nm": 0.03, "colour_CIELAB": {"L*": 75, "a*": 2, "b*": 1, "C*": 3}, "sunlight_absorbed_by_an_opaque_piece_percent": 43, "daylight_through_a_10_nm_film_percent": 29, "width_of_hyperbolic_range_eV": 0.0, "absorption_of_a_small_sphere_in_water_um2_per_um3": {"400 to 700 nm": 16, "700 to 1350 nm": 6.2}, "mean_interband_ε2_from_800_to_2500_nm": 37}, "structure": {"cell": {"a": 4.331, "c": 4.012}, "sites": [["Zr", "2e", 0, 0.5, 0.5], ["Zn", "1a", 0, 0, 0], ["Al", "1c", 0.5, 0.5, 0]], "relaxed_in": "r²SCAN", "starting_structure": "a guess, made by putting other elements into a known structure and scaling its cell"}, "ground_state": {"method": "r²SCAN", "program": "dft", "energy_above_hull_meV_per_atom": 72, "magnetic_order": "none"}, "notes_on_the_results": {"notes": ["The free electrons' plasma energy is 3.92 eV (4.3 across c and 2.9 along c). The plasmon is given for light polarised across c, where the crystal conducts best. That polarisation's ε₁ first rises through zero at 2.11 eV, but with an ε₂ of 15 that is too damped to count as a plasmon. The lowest zero that is sharp, or has little loss, is the plasmon at 15.84 eV.", "For light polarised across c, the ε₂ of the transitions between bands is already over 1 at 0.3 eV, the lowest energy that is looked at, so no onset is given. A clear window, in which it stays under 1 just above the plasmon, is looked for only where the plasmon lies under 5 eV.", "At 633 nm, by axis, ε is −1.4 + 16i across c and 1.3 + 18i along c.", "The absorption of a small sphere of it in water has no strong, clear peak between 0.5 and 5 eV, but rises to 60 μm² per μm³ by 5 eV. The sphere's plasmon needs ε₁ near −3.5 and a small ε₂.", "From 2.33 eV to 3.66 eV, ε₁ is negative for one polarisation and positive for another, and that is the widest of several such stretches. But to count as hyperbolic it has to be larger in size than ε₂ in both, and no such range is 0.05 eV wide. Within that stretch it comes nearest at 3.00 eV, where ε is 2.4 + 15i across c and −1.9 + 12i along c."]}, "run_times": {"this_property": ["r²SCAN single point with independent-particle optics (4 atoms, 768 k-points, 384-point k-mesh for the optics, 54 bands, k·p interpolation between the k-points): 46 s on 4 vCPUs (Intel Xeon)."]}}